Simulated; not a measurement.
{"formula": "FeNiSn4", "space_group": "P4/mcc", "property": "Mössbauer parameters", "of": {"nucleus": "119Sn"}, "method": {"name": "r²SCAN", "program": "dft", "known_error": "In our tests its isomer shifts missed 27 measured ones by 0.12 mm/s on average, and its splittings were typically a quarter off, and too large for tin(II)."}, "notes": ["The parameters are for atoms at rest. Velocities are for the γ ray of 23.87 keV. The splitting has the sign of eQVzz, for the excited level's tabulated quadrupole moment Q of −132 mb (Stone, IAEA, INDC(NDS)-0833, 2021).", "The hyperfine field rests on the calculated magnetic order, leaves out its orbital and dipolar parts, and isn't given as a value. At Sb in Pd₂MnSb it was 15% too large (Phys. Rev. C 13, OSTI 7362589).", "The isomer shift is against CaSnO₃ or SnO₂, from the density at the nucleus by a straight line that is fitted to the measured shifts of 27 sites. How well it ranks similar crystals hasn't been tested.", "Spin–orbit coupling is left out, which can move the gradients at and beside Sn. In our tests it moved some heavy elements' by next to nothing, and Bi's in Bi₂Se₃ by over half.", "The gradients are those of the magnetic state, whose order, uneven filling of the orbitals or slight distortion can give a site a gradient or an asymmetry that the structure's symmetry forbids.", "The remaining notes are on the crystal's structure and ground state.", "r²SCAN puts the magnetic metals Cr, Fe and Co too low in energy beside many of their compounds, so one that has been made can seem unstable, most of all where that element is among its competing phases. r²SCAN puts grey tin, the reference for Sn, about 0.1 eV per atom too far below white tin, the metal (against the real difference in Mehl et al., arXiv:2010.07168). So a metal's formation energy can be about 0.1 eV too high for each Sn atom, as our fit to measured intermetallics also finds, with a wide scatter. That changes its energy above the hull only where elemental Sn is a competing phase.", "r²SCAN can give a metal moments that are too large, or that the real one lacks, and can choose the wrong order."], "values": {"sites": {"Sn": {"isomer_shift_mm_per_s": 2.19, "quadrupole_splitting_mm_per_s": 0.82, "Vzz_1e21_V_per_m2": -9.78, "asymmetry": 0.21, "Vzz_axis": "at right angles to c", "contact_hyperfine_field_T": null}}}, "structure": {"cell": {"a": 6.496, "c": 5.403}, "sites": [["Fe", "2a", 0, 0, 0.25], ["Ni", "2c", 0.5, 0.5, 0.25], ["Sn", "8m", 0.1664, 0.3388, 0]], "relaxed_in": "r²SCAN", "starting_structure": "a calculated one from the Alexandria database"}, "ground_state": {"method": "r²SCAN", "program": "dft", "energy_above_hull_meV_per_atom": 123, "magnetic_order": "ferromagnetic"}, "notes_on_the_results": {"notes": ["At Sn the calculation gives a contact hyperfine field of +22.5 T, counted as positive along the crystal's net spin moment.", "By Löwdin's projections, Sn's valence shell holds 1.54 s and 2.64 p electrons, of which the p orbital along the axis of Vzz holds 0.99 electrons, and the two across it 0.82 each on average. These counts move charge from anions to cations, so they compare only between sites with like neighbours, and to about 0.03 electron. In our tests an imbalance of under 0.2 electron followed the gradient poorly. In a few test crystals an s electron was worth about +3.6 mm/s of shift, and a p electron −0.4."]}, "run_times": {"this_property": ["r²SCAN single point with electric field gradients, 2 runs (12 atoms, spin-polarised): 32 s (384 k-points) and 45 s (784 k-points) on 16 vCPUs (AMD EPYC).", "r²SCAN single point (12 atoms, 384 k-points, spin-polarised): 41 s on 16 vCPUs (AMD EPYC).", "Together these used 31 vCPU-minutes."]}}